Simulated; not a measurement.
{"material": "amorphous SiO₂/largely crystalline HfO₂ with an oxide layer of Ge", "family": "dipole layers between amorphous silica and largely crystalline hafnia", "design": {"dopant": "Ge", "codopant": null, "share": 50}, "added_cations_1e14_per_cm2": {"Ge": 7.26}, "method": "Learned potentials made this structure. NEP89 quenched the two films, and PET-MAD relaxed them, and then, with every mass set to 25 u, melted the middle of the stack at 5000 K, held it at 3200 K for 4.5 ps, cooled it to 1400 K in 9 ps and then to 100 K, and relaxed it. r²SCAN at 500 eV (PAW, Γ point, dipole correction) then relaxed it for up to 12 steps, towards 0.12 eV/Å. Atoms tagged 0 stayed where the potentials put them, and those tagged 2 moved as one body. The undoped stacks' and crystalline oxides' values were calculated beforehand in the DFT code, with the same PAW files. A threshold shift is the vacuum step of a blank, which is the same stack with a layer of HfO₂, less this stack's.", "check_against_measurements": "This method missed its check: for six elements, differences between mean shifts were 0.32 V off, where 0.25 was allowed and predicting no change gives 0.44. That supports a large change's direction, and not its size. The other quantities are unchecked. No measured shift was compared for Ge.", "limits": "There is no silicon channel, gate metal or fixed charge, and the layer was put at the interface by hand. The potentials have no explicit long-range electrostatics. PET-MAD's energies favour large dipoles more than r²SCAN's do, so it probably exaggerates differences between layers. The slab's free faces can set its gap. The melt's height is fixed by an assumed volume for each oxide, which the added thickness mostly repeats.", "note": "This is one small glass. Its step scatters from glass to glass by 0.6 to 1.2 V, depending on the layer, so only the mean of many is a prediction. A state's shares are as the DFT code divides it among the atoms, and another division would give other shares.", "zero_of_the_shifts": "The blank only adds HfO₂ to HfO₂, which should shift nothing, yet its vacuum step lies 0.26 ± 0.05 V from that of the stack with no layer, for an unknown cause. So the zero of these shifts is unsure by about that much, and those from the blank were mostly more negative than the measured ones.", "threshold_shift_of_all_cells_V": {"mean": 0.011, "standard_error": 0.078, "cells": 122, "mean_from_the_stack_with_no_layer": 0.277}, "r2SCAN": {"vacuum_step_hafnia_less_silica_eV": -1.948, "slab_gap_eV": 4.152, "highest_filled_state_shares": {"O": 0.96, "Si": 0.0, "Hf": 0.02, "Ge": 0.02}, "lowest_empty_state_shares": {"O": 0.57, "Si": 0.01, "Hf": 0.18, "Ge": 0.24}, "threshold_shift_V": 0.803, "largest_force_left_eV_per_angstrom": 0.12, "dopants": {"Ge": {"effective_coordination_number": 4.08, "oxygen_bond_angstrom": 1.758, "share_of_its_oxygens_on_Si": 0.29, "share_of_its_oxygens_on_Hf": 0.61}}, "Si_O_Si_bridges": 42, "oxygens_on_one_Si": 12, "O_O_bonds": 0}, "structure_from_the_learned_potentials": {"cell_angstrom": [10.5, 10.5, 29.0], "elements": "O O O O O O O O O Si O O Si Si O Si Si Si O O O O O O O Si O O O O O Si O O O O O O O O O O Si Si Si O Si O O O Si O O O Si Si O O Si Si Si O Si O Si Si O O Si O Si Si O Hf O O Hf Hf Hf O O Hf Hf O O O O Hf O O O O Hf Hf Hf Hf Hf O O O O Hf Hf O O O Hf O Hf O O O Hf Hf O O Hf O O Hf O Hf O O O Hf Hf O O O O O O Hf O O O O O O O O O O Ge Ge O O O Ge O O O O Ge Ge O O Ge O O O O O Ge O O Ge", "tags": "011011101101010001010010001001110010000111001101111111010001000001001111211122121221111211221111112221122222122211212222221212211111221222121111111111111111111111111111", "positions_angstrom": [[2.528, 2.356, 7.706], [2.794, 7.882, 10.885], [8.497, 8.846, 10.439], [9.384, 2.866, 5.433], [4.705, 4.474, 12.198], [10.338, 4.02, 11.709], [6.249, 7.13, 17.008], [5.701, 1.542, 8.092], [6.049, 2.256, 12.68], [1.623, 7.388, 9.893], [9.777, 0.232, 5.703], [1.093, 5.99, 10.508], [1.121, 2.605, 8.48], [1.095, 0.893, 10.83], [4.651, 5.591, 5.164], [5.046, 5.304, 8.318], [5.757, 1.38, 6.479], [9.752, 9.455, 9.705], [10.267, 6.33, 7.519], [9.445, 6.445, 12.161], [6.161, 8.542, 7.821], [0.676, 4.146, 8.324], [4.19, 9.627, 12.261], [8.3, 8.687, 6.152], [2.06, 7.514, 8.304], [2.782, 2.344, 6.088], [4.558, 2.267, 10.543], [6.246, 7.569, 5.378], [6.214, 5.723, 7.286], [1.064, 1.082, 12.416], [0.4, 8.403, 9.996], [10.14, 5.493, 11.079], [2.756, 3.814, 5.4], [6.211, 10.37, 6.004], [7.14, 2.214, 10.26], [10.495, 1.789, 7.639], [9.468, 9.701, 8.158], [2.093, 6.323, 5.994], [4.251, 1.66, 5.866], [4.347, 9.365, 9.463], [1.3, 2.269, 10.026], [6.162, 8.123, 10.599], [6.706, 8.83, 6.324], [8.045, 3.649, 6.02], [3.454, 9.365, 10.813], [7.129, 0.453, 15.703], [3.29, 5.213, 5.982], [7.428, 8.289, 12.849], [2.329, 10.448, 10.481], [4.747, 6.661, 9.137], [4.649, 2.852, 12.074], [5.636, 4.051, 9.108], [6.941, 0.037, 11.667], [9.579, 1.502, 15.507], [1.117, 7.121, 7.033], [7.259, 1.611, 11.783], [1.428, 1.684, 5.439], [7.371, 4.934, 5.192], [9.78, 4.975, 8.285], [1.952, 1.867, 13.499], [6.162, 5.963, 5.681], [6.855, 2.518, 6.043], [9.676, 9.382, 6.587], [8.59, 4.231, 7.46], [10.389, 1.69, 6.007], [5.393, 8.152, 9.186], [3.717, 4.89, 7.512], [0.492, 8.458, 6.342], [7.242, 8.981, 11.414], [9.207, 5.334, 9.749], [5.753, 2.475, 9.434], [8.241, 1.465, 16.378], [3.444, 9.077, 23.836], [4.536, 8.021, 17.111], [1.099, 3.157, 19.329], [0.152, 3.993, 16.561], [1.695, 2.676, 23.406], [1.695, 7.925, 23.404], [10.365, 4.451, 18.53], [6.946, 6.636, 23.773], [3.375, 0.09, 20.222], [3.444, 5.261, 22.306], [5.195, 7.924, 23.404], [10.16, 0.349, 10.38], [3.25, 6.958, 16.196], [3.762, 7.564, 18.905], [6.495, 5.478, 19.789], [10.448, 0.012, 22.305], [8.883, 8.48, 18.23], [1.153, 8.533, 19.19], [10.442, 3.827, 23.83], [5.193, 9.392, 22.016], [1.805, 1.394, 19.606], [1.941, 5.409, 15.97], [1.803, 6.76, 19.655], [10.494, 9.601, 18.06], [7.721, 4.968, 15.469], [7.011, 0.016, 20.216], [10.446, 6.637, 23.772], [3.446, 1.387, 23.778], [1.695, 4.141, 22.014], [8.489, 1.332, 19.714], [5.177, 0.607, 19.524], [8.697, 9.396, 22.012], [1.697, 1.414, 21.824], [8.698, 6.666, 21.818], [8.695, 2.674, 23.399], [10.446, 9.079, 23.83], [6.932, 3.924, 18.454], [6.942, 3.825, 23.825], [5.191, 1.412, 21.818], [6.946, 1.386, 23.769], [7.553, 7.157, 18.491], [0.886, 2.113, 16.128], [5.195, 6.664, 21.821], [8.283, 5.361, 17.649], [5.193, 2.675, 23.399], [8.694, 4.144, 22.011], [8.7, 1.416, 21.816], [10.444, 5.26, 22.304], [1.697, 6.663, 21.821], [6.945, 0.009, 22.303], [1.18, 0.884, 17.734], [3.445, 3.828, 23.832], [6.147, 7.983, 19.622], [6.944, 5.261, 22.304], [3.445, 0.01, 22.31], [3.753, 1.967, 18.675], [0.675, 9.079, 16.317], [7.612, 2.972, 16.632], [6.464, 2.131, 19.132], [10.389, 0.428, 20.001], [1.698, 9.389, 22.012], [8.696, 7.927, 23.401], [8.78, 3.275, 19.272], [3.444, 6.636, 23.776], [10.445, 1.386, 23.776], [5.192, 4.142, 22.01], [0.07, 5.672, 20.129], [6.945, 9.077, 23.829], [2.548, 3.409, 16.602], [4.709, 7.109, 13.423], [0.666, 6.533, 14.995], [5.127, 10.092, 17.663], [9.724, 3.161, 13.082], [5.441, 0.289, 16.032], [1.435, 5.782, 17.966], [3.561, 5.577, 20.233], [5.167, 4.182, 17.555], [4.579, 5.371, 13.718], [8.715, 4.059, 14.122], [2.239, 8.724, 13.906], [8.749, 0.747, 17.791], [4.717, 1.84, 15.929], [0.817, 8.257, 14.807], [8.843, 7.478, 13.44], [3.339, 2.332, 12.864], [8.711, 1.875, 12.455], [4.074, 2.893, 17.2], [10.016, 8.733, 13.741], [0.794, 2.992, 13.981], [3.079, 4.913, 14.411], [4.704, 9.35, 15.224], [8.327, 6.723, 14.904], [4.999, 6.665, 19.982], [2.124, 1.118, 14.899], [5.948, 4.952, 14.718], [3.935, 8.625, 13.684]]}, "structure_after_r2SCAN": {"cell_angstrom": [10.5, 10.5, 29.0], "elements": "O O O O O O O O O Si O O Si Si O Si Si Si O O O O O O O Si O O O O O Si O O O O O O O O O O Si Si Si O Si O O O Si O O O Si Si O O Si Si Si O Si O Si Si O O Si O Si Si O Hf O O Hf Hf Hf O O Hf Hf O O O O Hf O O O O Hf Hf Hf Hf Hf O O O O Hf Hf O O O Hf O Hf O O O Hf Hf O O Hf O O Hf O Hf O O O Hf Hf O O O O O O Hf O O O O O O O O O O Ge Ge O O O Ge O O O O Ge Ge O O Ge O O O O O Ge O O Ge", "tags": "011011101101010001010010001001110010000111001101111111010001000001001111211122121221111211221111112221122222122211212222221212211111221222121111111111111111111111111111", "positions_angstrom": [[2.528, 2.356, 7.706], [2.786, 7.853, 10.909], [8.577, 8.932, 10.555], [9.384, 2.866, 5.433], [4.738, 4.431, 12.44], [10.352, 3.933, 11.591], [6.104, 7.311, 16.969], [5.701, 1.542, 8.092], [6.002, 2.153, 12.728], [1.632, 7.373, 9.891], [9.777, 0.232, 5.703], [1.107, 5.964, 10.494], [1.121, 2.605, 8.48], [1.169, 0.913, 10.837], [4.651, 5.591, 5.164], [5.046, 5.304, 8.318], [5.757, 1.38, 6.479], [9.791, 9.469, 9.706], [10.267, 6.33, 7.519], [9.471, 6.346, 12.17], [6.161, 8.542, 7.821], [0.676, 4.146, 8.324], [4.249, 9.489, 12.346], [8.3, 8.687, 6.152], [2.06, 7.514, 8.304], [2.782, 2.344, 6.088], [4.512, 2.342, 10.606], [6.246, 7.569, 5.378], [6.214, 5.723, 7.286], [1.003, 1.163, 12.412], [0.413, 8.387, 9.986], [10.159, 5.446, 11.048], [2.756, 3.814, 5.4], [6.211, 10.37, 6.004], [7.062, 2.126, 10.286], [10.495, 1.789, 7.639], [9.468, 9.701, 8.158], [2.093, 6.323, 5.994], [4.251, 1.66, 5.866], [4.413, 9.338, 9.57], [1.397, 2.271, 10.015], [6.291, 8.016, 10.543], [6.706, 8.83, 6.324], [8.045, 3.649, 6.02], [3.496, 9.309, 10.904], [6.765, 0.511, 15.656], [3.29, 5.213, 5.982], [7.408, 8.147, 12.855], [2.421, 10.457, 10.632], [4.732, 6.658, 9.134], [4.62, 2.83, 12.174], [5.63, 4.045, 9.114], [6.848, -0.062, 11.728], [9.241, 1.459, 15.457], [1.117, 7.121, 7.033], [7.186, 1.509, 11.798], [1.428, 1.684, 5.439], [7.371, 4.934, 5.192], [9.78, 4.975, 8.285], [1.863, 1.891, 13.56], [6.162, 5.963, 5.681], [6.855, 2.518, 6.043], [9.676, 9.382, 6.587], [8.59, 4.231, 7.46], [10.389, 1.69, 6.007], [5.427, 8.125, 9.196], [3.717, 4.89, 7.512], [0.492, 8.458, 6.342], [7.261, 8.913, 11.445], [9.198, 5.345, 9.738], [5.698, 2.468, 9.455], [7.907, 1.454, 16.338], [2.968, 9.08, 23.794], [4.423, 8.18, 17.337], [0.672, 3.16, 19.297], [-0.556, 3.944, 16.494], [1.219, 2.679, 23.363], [1.22, 7.928, 23.361], [9.952, 4.462, 18.503], [6.471, 6.639, 23.73], [2.921, 0.121, 20.192], [2.968, 5.264, 22.263], [4.719, 7.927, 23.362], [10.269, 0.37, 10.308], [3.14, 7.165, 16.298], [3.298, 7.533, 18.931], [6.064, 5.483, 19.778], [9.972, 0.014, 22.262], [8.524, 8.527, 18.346], [0.776, 8.574, 19.144], [9.967, 3.83, 23.787], [4.718, 9.394, 21.974], [1.341, 1.389, 19.566], [1.997, 5.605, 16.044], [1.36, 6.78, 19.609], [10.131, 9.593, 17.966], [8.045, 4.848, 15.502], [6.546, 0.046, 20.179], [9.97, 6.64, 23.73], [2.97, 1.39, 23.736], [1.22, 4.143, 21.972], [8.06, 1.342, 19.664], [4.728, 0.758, 19.584], [8.221, 9.398, 21.97], [1.221, 1.417, 21.782], [8.222, 6.669, 21.776], [8.219, 2.677, 23.356], [9.97, 9.081, 23.787], [6.534, 3.953, 18.335], [6.466, 3.828, 23.783], [4.716, 1.415, 21.776], [6.47, 1.388, 23.727], [7.243, 7.16, 18.54], [0.506, 2.166, 16.074], [4.719, 6.666, 21.778], [7.989, 5.394, 17.728], [4.717, 2.678, 23.357], [8.218, 4.146, 21.968], [8.225, 1.418, 21.774], [9.968, 5.263, 22.261], [1.222, 6.665, 21.778], [6.469, 0.012, 22.261], [0.75, 0.898, 17.676], [2.969, 3.831, 23.789], [5.616, 7.968, 19.436], [6.468, 5.263, 22.261], [2.969, 0.013, 22.267], [3.295, 2.021, 18.662], [0.347, 8.966, 16.273], [7.293, 2.954, 16.63], [6.052, 2.234, 19.16], [9.948, 0.432, 19.972], [1.222, 9.392, 21.97], [8.22, 7.93, 23.358], [8.37, 3.273, 19.242], [2.969, 6.638, 23.733], [9.969, 1.389, 23.733], [4.717, 4.145, 21.967], [-0.396, 5.703, 20.078], [6.47, 9.079, 23.787], [2.043, 3.499, 16.694], [4.627, 7.031, 13.609], [0.832, 6.526, 14.809], [4.812, 10.251, 17.718], [9.664, 3.089, 12.931], [5.095, 0.395, 16.054], [1.017, 5.796, 17.9], [3.091, 5.512, 20.197], [4.696, 4.252, 17.598], [4.746, 5.304, 13.984], [8.592, 4.014, 13.872], [2.201, 8.865, 13.952], [8.363, 0.728, 17.754], [4.361, 1.945, 15.961], [0.766, 8.277, 14.741], [8.859, 7.392, 13.42], [3.296, 2.302, 12.971], [8.68, 1.755, 12.382], [3.616, 2.963, 17.201], [10.011, 8.691, 13.608], [0.66, 3.02, 13.98], [3.345, 4.769, 14.842], [4.528, 9.378, 15.326], [8.555, 6.651, 14.951], [4.533, 6.596, 19.937], [1.879, 1.154, 14.981], [6.172, 5.012, 14.92], [3.89, 8.568, 13.802]]}, "run_times": ["melt and quench of 2 cells with the learned potential PET-MAD, 64 runs (168 atoms): 2,081 to 5,471 s each on 4 vCPUs (AMD EPYC, Intel Xeon).", "r²SCAN relaxation, 127 runs (168 atoms): 105 to 749 s each on 16 vCPUs (AMD EPYC, Intel Xeon).", "HSE06 single point, 4 runs (168 atoms): 431 to 1,491 s each on 16 vCPUs (AMD EPYC, Intel Xeon)."]}